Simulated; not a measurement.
{"formula": "Co2MnSb", "space_group": "Fm-3m", "property": "relaxed structure and formation energy", "method": {"name": "r²SCAN", "program": "dft", "known_error": "On magnetic metals in our tests, it missed measured formation enthalpies by 0.08 eV per atom and volumes by 2% on average."}, "notes": ["A learned potential took the relaxation's first steps, and DFT finished it. No distortion of lower symmetry was looked for, except any that an order of spins or orbitals brings, so the crystal may be unstable against one.", "The values with spin–orbit coupling rest on a further run, with no atom moved and the spins started along c. All the others leave it out.", "The hull is built from a list of measured and predicted phases of these elements, in the same method. Most of those were relaxed by a learned potential and then loosely by DFT, which in a few left the potential's cell as it was.", "In our tests the cohesive energies of 22 transition metals missed by 0.4 eV per atom on average, and a compound carries its elements' errors in proportion.", "The states at the Fermi level are averaged over about 0.1 eV.", "Our list of phases has no other structure of this formula, so none was compared.", "r²SCAN puts the magnetic metals Cr, Fe and Co too low in energy beside many of their compounds, so one that has been made can seem unstable, most of all where that element is among its competing phases. In our tests, the formation energies of CoSb, Co₂P, Zr₂Co, HfCo₂, FeGe, FeSi and Cr₃Si lay about 0.1 to 0.2 eV per atom above measured ones, but those of Pt's alloys with Cr or Fe (CrPt₃, FePt, FePt₃ and Fe₃Pt) lay about as far below.", "r²SCAN can give a metal moments that are too large, or that the real one lacks, and can choose the wrong order."], "values": {"formation_energy_eV_per_atom": -0.165, "energy_above_hull_meV_per_atom": 0, "cohesive_energy_eV_per_atom": 3.97, "band_gap_eV": 0.0, "states_at_fermi_level_per_eV_per_atom": 0.2, "unenhanced_sommerfeld_coefficient_mJ_per_K2_per_mol_of_atoms": 0.46, "density_g_per_cm3": 9.18, "volume_Å3_per_atom": 13.32, "magnetic_order": "ferromagnetic", "kind_of_order_is_decided_in_this_method": true, "net_moment_μB_per_formula_unit": 6.0, "formation_energy_with_spin_orbit_eV_per_atom": -0.161, "band_gap_with_spin_orbit_eV": 0.0, "states_at_fermi_level_with_spin_orbit_per_eV_per_atom": 0.2, "dimensions_of_bonding": 3, "is_polar": false, "nearest_neighbours_Å": {"Co–Mn": 2.59, "Co–Sb": 2.59}, "neighbours": {"Co": "4 Mn at 2.59 Å, 4 Sb at 2.59 Å and 6 Co at 2.99 Å", "Mn": "8 Co at 2.59 Å and 6 Sb at 2.99 Å", "Sb": "8 Co at 2.59 Å and 6 Mn at 2.99 Å"}, "lowest_mixture_of_other_formulas": [{"formula": "MnCoSb", "space_group": "Fm-3m", "share_of_atoms": 0.75, "formation_energy_eV_per_atom": -0.191, "structure_is_from": "the Materials Project"}, {"formula": "Co", "share_of_atoms": 0.25}], "energy_above_that_mixture_meV_per_atom": -22}, "structure": {"cell": {"a": 5.973}, "sites": [["Co", "8c", 0.25, 0.25, 0.25], ["Mn", "4a", 0, 0, 0], ["Sb", "4b", 0.5, 0.5, 0.5]], "relaxed_in": "r²SCAN", "before_relaxation": {"source": "a calculated one from the Materials Project", "space_group": "Fm-3m", "cell": {"a": 5.974}, "sites": [["Co", "8c", 0.25, 0.25, 0.25], ["Mn", "4a", 0, 0, 0], ["Sb", "4b", 0.5, 0.5, 0.5]]}}, "notes_on_the_results": {"notes": ["The formation energy is relative to ferromagnetic fcc Co (lower in r²SCAN than its usual form), antiferromagnetic δ-Mn (lower in r²SCAN than its usual form) and rhombohedral Sb.", "The relaxed crystal is itself among the listed phases, one from the Materials Project, and the Materials Project or the COD lists a sample in its space group."]}, "run_times": {"relaxation_and_ground_state": ["r²SCAN single point, 10 runs (spin-polarised): from 4 s (4 atoms, 6×6×6 k-mesh) to 23 s (8 atoms, 864 k-points) on 4 vCPUs, summing to 1.7 min.", "r²SCAN single point (16 atoms, 256 k-points, spin-polarised, light settings): 12 s on 16 vCPUs (AMD EPYC).", "r²SCAN relaxation (4 atoms, 9×9×9 k-mesh, spin-polarised, 3 steps): 14 s on 4 vCPUs (AMD EPYC).", "r²SCAN relaxation, 3 runs (spin-polarised): from 13 s (4 atoms, 16×16×16 k-mesh, 3 steps) to 2.4 min (8 atoms, 392 k-points, 5 steps) on 16 vCPUs (AMD EPYC), summing to 3.2 min.", "r²SCAN single point with band energies, 3 runs (4 atoms, 16×16×16 k-mesh, spin-polarised): from 19 s (bands at 8 k-points) to 54 s (bands at 145 k-points) on 4 vCPUs, summing to 2.1 min.", "r²SCAN single point with density of states (4 atoms, 14×14×14 k-mesh, spin-polarised): 52 s on 4 vCPUs (Intel Xeon).", "r²SCAN+SOC single point with density of states (4 atoms, 14×14×14 k-mesh): 34 s on 16 vCPUs (AMD EPYC).", "Together these used 84 vCPU-minutes."]}}